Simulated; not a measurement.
{"formula": "FeSn2O2Cl2", "space_group": "C2/m", "property": "band gap", "method": {"name": "HSE06, without phonons or spin–orbit coupling, but for the values that name the coupling", "program": "dft", "known_error": "In our tests on 44 magnetic insulators of 3d metals, HSE06 missed the measured gap, mostly an edge of absorption, by 0.7 eV on average, and was usually too wide."}, "notes": ["Whether the gap is direct is judged in the zone of the magnetic cell, which is twice as large as the crystal's primitive cell and folds its bands.", "Excitations within a partly filled d shell can absorb light far below this gap.", "That is with the moments along c, and is only an estimate, since a magnet's band edges may be other states in the two methods.", "The remaining notes are on the crystal's structure and ground state.", "r²SCAN+U+rVV10 can choose the wrong magnetic order, or give one to a crystal that really has none."], "structure": {"cell": {"a": 11.759, "b": 3.591, "c": 7.802, "beta": 124.32}, "sites": [["Fe", "2a", 0, 0, 0], ["Sn", "4i", 0.1844, 0, 0.7697], ["O", "4i", 0.1902, 0, 0.057], ["Cl", "4i", 0.4229, 0, 0.7256]], "relaxed_in": "r²SCAN+U+rVV10 (U = 2.5 eV on Fe)", "starting_structure": "a calculated one from the Alexandria database"}, "values": {"band_gap_eV": 2.81, "gap_type": "indirect", "least_direct_gap_eV": 2.99, "band_gap_with_spin_orbit_eV": 2.79, "sizes_of_the_largest_moments_within_atomic_spheres_μB": {"Fe": 3.38}}, "ground_state": {"method": "r²SCAN+U+rVV10", "program": "dft", "energy_above_hull_meV_per_atom": 0, "band_gap_eV": 2.39, "band_gap_with_spin_orbit_eV": 2.38, "magnetic_order": "antiferromagnetic"}, "notes_on_the_results": {"notes": ["The gap with spin–orbit coupling is HSE06's, less the 0.02 eV that the coupling takes from the gap in r²SCAN+U+rVV10 on this structure."]}, "run_times": {"this_property": ["HSE06 single point with band energies, 2 runs (14 atoms, 30 k-points, bands at 10 k-points, spin-polarised): 52 to 77 s each on 16 vCPUs (Intel Xeon).", "PBEsol+U single point, 2 runs (14 atoms, 12 k-points, spin-polarised): 10 to 11 s each on 4 vCPUs (Intel Xeon).", "PBEsol+U search for the lowest filling of the orbitals (14 atoms, 12 k-points, spin-polarised, light settings): 43 s on 4 vCPUs (Intel Xeon).", "Together these used 39 vCPU-minutes."]}}